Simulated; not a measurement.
{"formula": "Ca3Ti2O7", "space_group": "Pbcn", "property": "relaxed structure and formation energy", "method": {"name": "r²SCAN", "program": "dft", "known_error": "On oxides and halides in our tests, it missed measured formation enthalpies by 0.07 eV per atom and volumes by 1% on average. Its competing phases and elements may have used any of our builds. Put on one zero, their energies agreed within 0.13 meV per atom in nine of ten, but about one magnetic run in fifty ended in another state."}, "notes": ["A learned potential took the relaxation's first steps, and DFT finished it. No distortion of lower symmetry was looked for, except any that an order of spins or orbitals brings, so the crystal may be unstable against one.", "The hull is built from a list of measured and predicted phases of these elements, in the same method. Most of those were relaxed by a learned potential and then loosely by DFT, which in a few left the potential's cell as it was.", "In our tests the cohesive energies of 22 transition metals missed by 0.4 eV per atom on average, and a compound carries its elements' errors in proportion.", "A label such as Ca1 counts that element's sites, in the structure's order.", "The formation energy is relative to fcc Ca, ω-Ti (lower in r²SCAN than its usual form) and O₂ molecules.", "The gap in r²SCAN is typically 20 to 30% too narrow, by our tests."], "structure": {"cell": {"a": 19.368, "b": 5.44, "c": 5.439}, "sites": [["Ca", "4c", 0, 0.245, 0.25], ["Ca", "8d", 0.1874, 0.2598, 0.2068], ["Ti", "8d", 0.0998, 0.2521, 0.7318], ["O", "4c", 0, 0.8155, 0.25], ["O", "8d", 0.0857, 0.4633, 0.0376], ["O", "8d", 0.1111, 0.04, 0.4594], ["O", "8d", 0.1978, 0.3119, 0.7671]], "relaxed_in": "r²SCAN", "before_relaxation": {"source": "a calculated one from the Open Quantum Materials Database", "space_group": "Pbcn", "cell": {"a": 19.283, "b": 5.448, "c": 5.444}, "sites": [["Ca", "4c", 0, 0.2458, 0.25], ["Ca", "8d", 0.1876, 0.2605, 0.204], ["Ti", "8d", 0.1003, 0.2518, 0.7328], ["O", "4c", 0, 0.8201, 0.25], ["O", "8d", 0.0849, 0.4621, 0.0358], ["O", "8d", 0.1125, 0.0411, 0.4555], ["O", "8d", 0.199, 0.3169, 0.7682]]}}, "values": {"formation_energy_eV_per_atom": -3.399, "energy_above_hull_meV_per_atom": 13, "cohesive_energy_eV_per_atom": 6.36, "band_gap_eV": 2.98, "gap_is_direct": false, "least_direct_gap_eV": 3.08, "density_g_per_cm3": 3.8, "volume_Å3_per_atom": 11.94, "magnetic_order": "none", "dimensions_of_bonding": 3, "is_polar": false, "nearest_neighbours_Å": {"Ti–O": 1.89, "Ca–O": 2.28}, "neighbours": {"Ca1": "9 O (3 at 2.34 to 2.35 and 6 at 2.68 to 2.78 Å) [3 more O at 3.09 to 3.10 Å]", "Ca2": "9 O (6 at 2.28 to 2.58 and 3 at 3.06 to 3.13 Å)", "Ti": "6 O at 1.89 to 2.04 Å [TiO₆ octahedron, angles 86 to 95°]", "O1": "2 Ti at 1.97 Å (158° apart) and 3 Ca (1 at 2.34 and 2 at 2.74 Å)", "O2": "2 Ti at 1.89 and 2.04 Å (154° apart) and 3 Ca (1 at 2.35, 1 at 2.44 and 1 at 2.78 Å)", "O3": "2 Ti at 1.89 and 2.03 Å (161° apart) and 3 Ca (1 at 2.35, 1 at 2.58 and 1 at 2.68 Å)", "O4": "1 Ti at 1.94 Å and 5 Ca (3 at 2.28 to 2.42 and 2 at 3.07 to 3.13 Å)"}, "shortest_distances_of_other_pairs_Å": {"Ca–Ti": 3.09, "Ca–Ca": 3.64, "Ti–Ti": 3.83}, "lowest_mixture_of_other_formulas": [{"formula": "Ca2TiO4", "space_group": "Pnma", "share_of_atoms": 0.583, "formation_energy_eV_per_atom": -3.386, "structure_is_by_analogy": true}, {"formula": "CaTiO3", "space_group": "Pnma", "share_of_atoms": 0.417, "formation_energy_eV_per_atom": -3.447, "structure_is_from": "the Materials Project"}], "energy_above_that_mixture_meV_per_atom": 13}, "measured": ["Measured on Ca3Ti2O7 (Cmc21): band gap 3.94 eV (single crystal, 300 K, optical absorption).", "Measured on Ca3Ti2O7 (Cmc21): density 3.75 g/cm³ (annealed at 1200 C).", "Measured on Ca3Ti2O7 (Cmc21): formation enthalpy -4004 kJ/mol (298 K).", "Measured on Ca3Ti2O7 (Cmc21): formation enthalpy -3950.5 kJ/mol (298 K)."], "notes_on_the_results": {"notes": ["Through its 9 O, Ca1 shares faces with 2 Ca and 2 Ti, edges with 4 Ca and 6 Ti, and corners with 8 Ca. Through its 9 O, Ca2 shares faces with 5 Ca and 4 Ti, edges with 4 Ca, and corners with 7 Ca and 1 Ti. Through its 6 O, Ti shares faces with 5 Ca, edges with 3 Ca, and corners with 1 Ca and 5 Ti (Ti–O–Ti 154 to 161°).", "Another structure of this formula, one from the Materials Project in space group Cmc2_1, lies 2 meV per atom below the crystal, which counts as a tie, and has nearly the same volume.", "No moments survive from a start with parallel spins.", "The band gap is indirect, from a point near k = (0.33, 0.5, 0.38) to Γ. The least direct gap lies at a point near k = (0.4, 0, 0). Here k is in the reciprocal axes of the conventional cell."]}, "run_times": {"relaxation_and_ground_state": ["The learned potential PET-MAD, first guess at the structure, which DFT may not use (48 atoms): 19 s on 4 vCPUs (AMD EPYC).", "r²SCAN single point, 2 runs (48 atoms): 16 s (18 k-points, spin-polarised) and 19 s (64 k-points) on 16 vCPUs (AMD EPYC).", "r²SCAN relaxation (48 atoms, 18 k-points, 6 steps): 18 s on 16 vCPUs (AMD EPYC).", "r²SCAN single point with band energies, 5 runs (48 atoms, 18 k-points): from 11 s (bands at 4 k-points) to 25 s (bands at 43 k-points) on 16 vCPUs (AMD EPYC), summing to 75 s.", "Together these used 35 vCPU-minutes."]}}